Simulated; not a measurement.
{"formula": "Ce2PuO4Te", "space_group": "P4/mmm", "property": "relaxed structure and formation energy", "method": {"name": "r²SCAN+U (U = 1 eV on Ce and 1 eV on Pu)", "program": "dft", "known_error": "On 18 oxides and halides of Np and Pu in our tests, each left out of the fit of its elements' energies, it missed measured formation enthalpies by 0.04 eV per atom on average, but, partly against estimated enthalpies, it put some halides 0.05 to 0.27 too low."}, "notes": ["A learned potential took the relaxation's first steps, and DFT finished it. No distortion of lower symmetry was looked for, except any that an order of spins or orbitals brings, so the crystal may be unstable against one.", "The values with spin–orbit coupling rest on a further run, with no atom moved and the spins started along c. All the others leave it out.", "The hull is built from a list of measured and predicted phases of these elements, in the same method. Most of those were relaxed by a learned potential and then loosely by DFT, which in a few left the potential's cell as it was.", "The energies of the metals with a U, and of O₂, F₂ and Cl₂, each have a shift that is fitted to measured formation enthalpies.", "The density takes Pu's mass number as 244.", "Our list of phases has no other structure of this formula, so none was compared.", "The moments on plutonium are the spins alone, without the orbital moment, which opposes the spin and is usually as large or larger. The real moments on plutonium, and their order, may be quite different, or they may vanish.", "Plutonium has no stable isotope, so this crystal is radioactive.", "The formation energy isn't corrected for spin–orbit coupling.", "r²SCAN+U can choose the wrong magnetic order, or give one to a crystal that really has none."], "caution": "Some of these results are doubtful; see the notes after them.", "values": {"formation_energy_eV_per_atom": -3.419, "energy_above_hull_meV_per_atom": 15, "band_gap_eV": 0.0, "states_at_fermi_level_per_eV_per_atom": 0.35, "unenhanced_sommerfeld_coefficient_mJ_per_K2_per_mol_of_atoms": 0.82, "density_g_per_cm3": 8.13, "volume_Å3_per_atom": 18.28, "magnetic_order": "ferromagnetic", "kind_of_order_is_decided_in_this_method": false, "net_moment_μB_per_formula_unit": 6.0, "band_gap_with_spin_orbit_eV": 0.0, "states_at_fermi_level_with_spin_orbit_per_eV_per_atom": 0.29, "dimensions_of_bonding": 3, "is_polar": false, "nearest_neighbours_Å": {"Ce–O": 2.31, "Pu–O": 2.4, "Ce–Te": 3.51}, "neighbours": {"Ce": "4 O at 2.31 Å and 4 Te at 3.51 Å [CeO₄Te₄ square antiprism]", "Pu": "8 O at 2.40 Å [PuO₈ cube]", "O": "2 Ce at 2.31 Å and 2 Pu at 2.40 Å", "Te": "8 Ce at 3.51 Å"}, "shortest_distances_of_other_pairs_Å": {"Ce–Pu": 3.78, "Ce–Ce": 3.98, "Pu–Pu": 3.98}, "lowest_mixture_of_other_formulas": [{"formula": "Ce2O2Te", "space_group": "I4/mmm", "share_of_atoms": 0.625, "formation_energy_eV_per_atom": -3.327, "structure_is_from": "the Materials Project"}, {"formula": "PuO2", "space_group": "Fm-3m", "share_of_atoms": 0.375, "formation_energy_eV_per_atom": -3.613, "structure_is_from": "the Materials Project"}], "energy_above_that_mixture_meV_per_atom": 15}, "structure": {"cell": {"a": 3.979, "c": 9.238}, "sites": [["Ce", "2g", 0, 0, 0.2736], ["Pu", "1c", 0.5, 0.5, 0], ["O", "4i", 0, 0.5, 0.1461], ["Te", "1d", 0.5, 0.5, 0.5]], "relaxed_in": "r²SCAN+U (U = 1 eV on Ce and 1 eV on Pu)", "before_relaxation": {"source": "a calculated one from the Alexandria database", "space_group": "P4/mmm", "cell": {"a": 3.972, "c": 9.194}, "sites": [["Ce", "2g", 0, 0, 0.272], ["Pu", "1c", 0.5, 0.5, 0], ["O", "4i", 0, 0.5, 0.1515], ["Te", "1d", 0.5, 0.5, 0.5]]}}, "notes_on_the_results": {"notes": ["The states at the Fermi level are averaged over about 0.1 eV. Its bands overlap so little that this average may be what gives it most of them, so they and the Sommerfeld coefficient are only rough.", "Through its 4 O and 4 Te, Ce shares faces with 5 Ce, edges with 4 Ce and 4 Pu, and corners with 8 Ce. Through its 8 O, Pu shares edges with 8 Ce and 4 Pu.", "The formation energy is relative to Ce's fitted energy, Pu's fitted energy, O₂'s fitted energy and trigonal Te.", "The relaxed crystal is itself among the listed phases, one from Alexandria.", "The magnetic order is undecided, since the lowest states are too close to rank with confidence.", "An order of the f orbitals strains the crystal by up to 0.4% and shifts atoms by up to 0.02 Å, which is averaged out in the structure that is given.", "Occupations of the f shells' natural orbitals, out of 1 for each spin, with U = 1 eV on Ce and 1 eV on Pu: Ce, majority 0.85, 0.04, 0.03 × 3, 0.02, 0.01 and minority 0.03, 0.02 × 3, 0.01 × 3; Pu, majority 0.99 × 4, 0.38, 0.17, 0.07 and minority 0.12, 0.05, 0.04 × 2, 0.03 × 3. These 5f orbitals are found without spin–orbit coupling, which would mix them, so the real states are combinations of them.", "The electrons with a U may settle in several states, and this is the lowest that a search found in this cell. The orbitals with a U have less symmetry than the starting structure, and the atoms were free to follow. The moment on Ce is the spin alone, without the orbital moment, which opposes the spin and is usually larger.", "Any gap is under 0.05 eV, as the valence and conduction bands touch or nearly do.", "The crystal comes out as a metal with its U, which suits insulators: a U favours moments, and an order of charges or orbitals that would open a gap can be missed."]}, "run_times": {"relaxation_and_ground_state": ["The learned potential PET-OMat, first guess at the structure, which DFT may not use (8 atoms): 12 s on 4 vCPUs (Intel Xeon).", "r²SCAN+U single point, 9 runs (8 atoms, spin-polarised): from 14 s (32 k-points, light settings) to 1.9 min (64 k-points) on 4 vCPUs (Intel Xeon), summing to 9.5 min.", "r²SCAN+U single point, 11 runs (spin-polarised, light settings): from 15 s to 7.4 min (both of those: 16 atoms, 64 k-points) on 16 vCPUs, summing to 20 min.", "r²SCAN+U search for the lowest filling of the orbitals, 3 runs (8 atoms, 16 k-points, spin-polarised, light settings): 14 s to 1.9 min each on 4 vCPUs (Intel Xeon), summing to 3.3 min.", "r²SCAN+U relaxation, 8 runs (spin-polarised): from 84 s (8 atoms, 600 k-points, 2 steps) to 39 min (32 atoms, 192 k-points, 6 steps) on 16 vCPUs, summing to 64 min.", "r²SCAN+U single point, with its SCF unconverged (16 atoms, 64 k-points, spin-polarised, light settings): 91 s on 16 vCPUs (Intel Xeon).", "r²SCAN+U single point with band energies, 2 runs (8 atoms, 768 k-points, spin-polarised): 54 s (bands at 417 k-points) and 2.0 min (bands at 62 k-points) on 16 vCPUs.", "r²SCAN+U single point with density of states (8 atoms, 128 k-points, 1,024-point k-mesh for the density of states, spin-polarised): 46 s on 16 vCPUs (Intel Xeon).", "r²SCAN+U+SOC single point with density of states (8 atoms, 128 k-points, 1,024-point k-mesh for the density of states): 4.5 min on 16 vCPUs (Intel Xeon).", "Together these used 26 vCPU-hours."]}}